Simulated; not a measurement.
{"material": "amorphous SiO₂/largely crystalline HfO₂ with an oxide layer of 75% Tl and 25% Al", "family": "dipole layers between amorphous silica and largely crystalline hafnia", "design": {"dopant": "Al", "codopant": "Tl", "share": 75}, "added_cations_1e14_per_cm2": {"Al": 1.81, "Tl": 5.44}, "method": "Learned potentials made this structure. NEP89 quenched the two films, and PET-MAD relaxed them, and then, with every mass set to 25 u, melted the middle of the stack at 5000 K, held it at 3200 K for 4.5 ps, cooled it to 1400 K in 9 ps and then to 100 K, and relaxed it. r²SCAN at 500 eV (PAW, Γ point, dipole correction) then relaxed it for up to 12 steps, towards 0.12 eV/Å. Atoms tagged 0 stayed where the potentials put them, and those tagged 2 moved as one body. The undoped stacks' and crystalline oxides' values were calculated beforehand in the DFT code, with the same PAW files. A threshold shift is the vacuum step of a blank, which is the same stack with a layer of HfO₂, less this stack's.", "check_against_measurements": "This method missed its check: for six elements, differences between mean shifts were 0.32 V off, where 0.25 was allowed and predicting no change gives 0.44. That supports a large change's direction, and not its size. The other quantities are unchecked. Measured with Al alone, in other stacks: +40 mV for each 10¹⁴/cm² (Suarez-Segovia et al., IEEE Electron Device Letters), and +0.12 V for 0.56 nm of its oxide (Zheng et al., IEEE Transactions on Electron Devices, 2022). No measured shift was compared for Tl.", "limits": "There is no silicon channel, gate metal or fixed charge, and the layer was put at the interface by hand. The potentials have no explicit long-range electrostatics. PET-MAD's energies favour large dipoles more than r²SCAN's do, so it probably exaggerates differences between layers. The slab's free faces can set its gap. The melt's height is fixed by an assumed volume for each oxide, which the added thickness mostly repeats.", "note": "This is one small glass. Its step scatters from glass to glass by 0.6 to 1.2 V, depending on the layer, so only the mean of many is a prediction. A state's shares are as the DFT code divides it among the atoms, and another division would give other shares.", "zero_of_the_shifts": "The blank only adds HfO₂ to HfO₂, which should shift nothing, yet its vacuum step lies 0.26 ± 0.05 V from that of the stack with no layer, for an unknown cause. So the zero of these shifts is unsure by about that much, and those from the blank were mostly more negative than the measured ones.", "threshold_shift_of_all_cells_V": {"mean": -1.077, "standard_error": 0.091, "cells": 123, "mean_from_the_stack_with_no_layer": -0.815}, "r2SCAN": {"vacuum_step_hafnia_less_silica_eV": -0.649, "slab_gap_eV": 3.747, "highest_filled_state_shares": {"Si": 0.01, "O": 0.71, "Hf": 0.04, "Tl": 0.24, "Al": 0.0}, "lowest_empty_state_shares": {"Si": 0.01, "O": 0.34, "Hf": 0.06, "Tl": 0.59, "Al": 0.0}, "threshold_shift_V": -0.313, "largest_force_left_eV_per_angstrom": 0.09, "dopants": {"Al": {"effective_coordination_number": 3.95, "oxygen_bond_angstrom": 1.765, "share_of_its_oxygens_on_Si": 0.5, "share_of_its_oxygens_on_Hf": 0.5}, "Tl": {"effective_coordination_number": 4.52, "oxygen_bond_angstrom": 2.738, "share_of_its_oxygens_on_Si": 0.52, "share_of_its_oxygens_on_Hf": 0.6}}, "Si_O_Si_bridges": 43, "oxygens_on_one_Si": 10, "O_O_bonds": 0}, "structure_from_the_learned_potentials": {"cell_angstrom": [10.5, 10.5, 29.0], "elements": "Si O Si O O Si Si O Si O O O O Si O Si O O O O Si O Si O O Si Si Si O O O O Si O O Si O O O Si O O O Si O Si O O O O O O O Si Si O O O O O O O Si Si Si O Si O O Si O O Hf Hf Hf Hf Hf O O O Hf Hf O Hf Hf O O O O O O Hf O O O O O O Hf Hf O Hf O O O O O O Hf O O O Hf O Hf O Hf Hf O O O O O Hf O Hf O O O O O Hf Hf O Hf Hf O O O O O O O O O Tl O Al O Tl Al Tl O O Tl O Tl Tl", "tags": "11110010100100000000010111100001010100101010001010110011000111111111001122212222211122112112121211111212111212122212112122121212122112212111212211111111111111", "positions_angstrom": [[6.691, 4.721, 9.02], [1.096, 1.966, 8.781], [10.38, 0.1, 11.887], [10.263, 3.45, 10.494], [0.617, 8.298, 5.734], [5.634, 7.336, 8.415], [3.622, 4.995, 10.403], [6.863, 6.361, 8.865], [0.951, 0.38, 9.169], [8.092, 10.269, 7.811], [0.619, 5.64, 5.87], [4.658, 10.238, 10.397], [3.835, 1.949, 5.244], [0.667, 4.243, 6.7], [4.625, 6.351, 7.589], [8.202, 0.136, 6.216], [4.425, 3.103, 7.486], [7.179, 9.641, 5.404], [0.771, 4.534, 8.299], [8.822, 2.155, 8.445], [4.677, 1.736, 8.324], [5.097, 4.652, 9.712], [8.435, 2.931, 7.078], [1.901, 6.99, 13.109], [9.198, 5.823, 10.536], [3.455, 7.012, 12.702], [3.562, 0.871, 10.81], [1.352, 7.004, 6.33], [7.817, 1.752, 6.093], [5.42, 7.312, 5.243], [9.778, 3.491, 6.378], [2.916, 8.649, 9.091], [3.579, 0.453, 5.887], [5.252, 7.826, 9.882], [2.006, 3.444, 6.267], [4.027, 8.788, 10.236], [9.753, 10.49, 5.736], [1.272, 7.04, 7.964], [3.502, 8.346, 11.694], [5.799, 8.831, 5.809], [2.88, 6.266, 9.784], [2.869, 7.014, 5.782], [3.532, 0.901, 12.443], [7.788, 0.97, 8.859], [6.238, 1.427, 8.648], [0.658, 9.84, 6.232], [7.54, 3.982, 10.185], [2.009, 0.063, 5.677], [0.701, 7.814, 10.37], [0.725, 9.852, 7.841], [7.663, 0.507, 10.392], [6.366, 9.568, 12.351], [3.978, 0.544, 7.465], [3.627, 3.347, 6.09], [0.644, 7.993, 13.351], [2.166, 0.264, 10.264], [5.976, 8.555, 7.402], [4.214, 4.76, 5.491], [7.401, 4.099, 7.601], [10.264, 0.06, 10.254], [8.21, 8.433, 10.762], [4.022, 2.03, 9.794], [8.964, 4.312, 10.983], [1.032, 3.458, 9.506], [7.688, 9.787, 11.456], [3.903, 5.604, 11.955], [1.856, 7.427, 9.358], [9.814, 7.372, 12.72], [4.566, 9.791, 5.326], [4.319, 6.324, 5.986], [8.883, 10.317, 12.479], [2.412, 3.874, 10.322], [7.057, 4.408, 22.226], [9.644, 2.655, 23.324], [4.394, 9.657, 23.317], [8.786, 4.347, 17.573], [9.647, 9.655, 23.322], [8.498, 0.908, 23.75], [5.648, 6.156, 21.741], [2.926, 6.157, 21.936], [1.81, 4.408, 22.228], [3.097, 6.27, 17.373], [6.649, 4.14, 19.969], [9.923, 1.01, 17.378], [9.644, 6.154, 23.323], [5.688, 4.411, 23.7], [1.218, 6.297, 17.91], [0.877, 2.448, 17.761], [0.438, 7.91, 23.69], [1.751, 7.936, 20.121], [9.398, 5.083, 19.251], [1.811, 7.908, 22.22], [0.922, 9.935, 17.695], [8.496, 4.408, 23.752], [6.995, 7.953, 19.934], [0.437, 4.403, 23.698], [0.861, 9.513, 12.675], [7.239, 5.567, 17.54], [1.708, 9.197, 16.044], [1.567, 3.97, 16.189], [1.9, 0.877, 20.062], [7.06, 7.903, 22.222], [0.408, 1.493, 12.497], [2.924, 2.66, 21.94], [2.224, 2.75, 14.786], [4.484, 7.636, 13.79], [5.642, 10.418, 14.966], [0.399, 2.65, 21.742], [2.35, 2.834, 19.239], [8.178, 6.154, 21.93], [4.647, 6.307, 18.651], [5.645, 2.666, 21.741], [7.061, 0.908, 22.222], [2.923, 9.658, 21.929], [8.116, 9.677, 19.363], [5.687, 0.909, 23.689], [1.721, 1.109, 13.958], [0.794, 9.668, 19.675], [8.498, 7.901, 23.75], [2.908, 4.044, 17.686], [8.173, 2.66, 21.936], [3.247, 7.912, 23.747], [9.692, 0.469, 19.389], [4.394, 2.659, 23.326], [8.488, 2.411, 17.325], [1.808, 0.908, 22.222], [9.703, 8.266, 19.504], [3.247, 0.906, 23.748], [1.684, 4.504, 20.111], [0.396, 9.659, 21.736], [5.688, 7.908, 23.693], [4.679, 9.699, 13.519], [6.409, 6.055, 19.289], [3.247, 4.411, 23.757], [4.396, 6.158, 23.326], [0.348, 6.345, 19.648], [5.646, 9.654, 21.734], [3.132, 8.189, 16.857], [10.11, 4.526, 16.1], [0.435, 0.598, 15.452], [0.403, 6.153, 21.743], [6.859, 0.93, 20.015], [0.438, 0.903, 23.696], [8.17, 9.655, 21.94], [0.468, 8.14, 14.947], [7.665, 8.987, 15.312], [4.323, 2.287, 19.216], [5.876, 2.495, 19.962], [8.269, 10.054, 17.455], [6.645, 6.537, 11.898], [9.622, 7.403, 10.95], [5.388, 1.915, 16.407], [2.869, 10.065, 14.63], [8.694, 4.081, 12.547], [8.411, 2.151, 13.876], [2.623, 5.519, 15.613], [4.414, 9.711, 19.495], [8.659, 5.771, 14.373]]}, "structure_after_r2SCAN": {"cell_angstrom": [10.5, 10.5, 29.0], "elements": "Si O Si O O Si Si O Si O O O O Si O Si O O O O Si O Si O O Si Si Si O O O O Si O O Si O O O Si O O O Si O Si O O O O O O O Si Si O O O O O O O Si Si Si O Si O O Si O O Hf Hf Hf Hf Hf O O O Hf Hf O Hf Hf O O O O O O Hf O O O O O O Hf Hf O Hf O O O O O O Hf O O O Hf O Hf O Hf Hf O O O O O Hf O Hf O O O O O Hf Hf O Hf Hf O O O O O O O O O Tl O Al O Tl Al Tl O O Tl O Tl Tl", "tags": "11110010100100000000010111100001010100101010001010110011000111111111001122212222211122112112121211111212111212122212112122121212122112212111212211111111111111", "positions_angstrom": [[6.735, 4.727, 9.032], [1.157, 1.953, 8.778], [10.558, 0.087, 11.934], [10.312, 3.393, 10.5], [0.617, 8.298, 5.734], [5.634, 7.336, 8.415], [3.693, 4.97, 10.372], [6.863, 6.361, 8.865], [1.022, 0.368, 9.174], [8.092, 10.269, 7.811], [0.619, 5.64, 5.87], [4.748, 10.221, 10.37], [3.835, 1.949, 5.244], [0.667, 4.243, 6.7], [4.625, 6.351, 7.589], [8.202, 0.136, 6.216], [4.425, 3.103, 7.486], [7.179, 9.641, 5.404], [0.771, 4.534, 8.299], [8.822, 2.155, 8.445], [4.677, 1.736, 8.324], [5.15, 4.598, 9.676], [8.435, 2.931, 7.078], [2.104, 6.96, 13.192], [9.349, 5.796, 10.56], [3.625, 7.004, 12.67], [3.658, 0.843, 10.804], [1.352, 7.004, 6.33], [7.817, 1.752, 6.093], [5.42, 7.312, 5.243], [9.778, 3.491, 6.378], [3.013, 8.619, 9.044], [3.579, 0.453, 5.887], [5.312, 7.81, 9.899], [2.006, 3.444, 6.267], [4.092, 8.781, 10.228], [9.753, 10.49, 5.736], [1.272, 7.04, 7.964], [3.539, 8.322, 11.66], [5.799, 8.831, 5.809], [2.964, 6.22, 9.702], [2.869, 7.014, 5.782], [3.7, 0.892, 12.425], [7.788, 0.97, 8.859], [6.238, 1.427, 8.648], [0.658, 9.84, 6.232], [7.612, 4.023, 10.196], [2.009, 0.063, 5.677], [0.861, 7.785, 10.406], [0.725, 9.852, 7.841], [7.761, 0.502, 10.384], [6.558, 9.499, 12.268], [3.978, 0.544, 7.465], [3.627, 3.347, 6.09], [0.832, 7.958, 13.401], [2.268, 0.228, 10.243], [5.976, 8.555, 7.402], [4.214, 4.76, 5.491], [7.401, 4.099, 7.601], [10.385, 0.055, 10.305], [8.442, 8.427, 10.762], [4.058, 2.03, 9.801], [9.043, 4.298, 11.004], [1.07, 3.45, 9.5], [7.891, 9.775, 11.428], [4.015, 5.592, 11.896], [1.95, 7.401, 9.328], [10.004, 7.325, 12.777], [4.566, 9.791, 5.326], [4.319, 6.324, 5.986], [9.04, 10.343, 12.488], [2.452, 3.873, 10.308], [8.204, 4.198, 22.13], [10.792, 2.444, 23.228], [5.542, 9.447, 23.221], [9.607, 4.178, 17.772], [10.794, 9.444, 23.226], [9.645, 0.698, 23.654], [6.795, 5.945, 21.645], [4.074, 5.946, 21.84], [2.958, 4.197, 22.132], [4.03, 6.111, 17.212], [7.743, 3.938, 19.828], [10.74, 0.92, 17.439], [10.791, 5.943, 23.227], [6.836, 4.2, 23.604], [2.175, 5.818, 17.791], [1.73, 2.386, 17.8], [1.585, 7.699, 23.594], [2.85, 7.738, 19.986], [10.44, 4.911, 19.346], [2.958, 7.698, 22.124], [1.885, 9.937, 17.623], [9.644, 4.197, 23.656], [8.053, 7.722, 19.889], [1.585, 4.193, 23.602], [1.015, 9.472, 12.709], [8.169, 5.498, 17.585], [2.241, 8.984, 15.973], [2.263, 3.926, 16.266], [3.026, 0.656, 19.955], [8.207, 7.692, 22.126], [0.632, 1.46, 12.553], [4.071, 2.449, 21.844], [2.598, 2.678, 14.783], [4.742, 7.606, 13.678], [5.969, 10.388, 14.919], [1.547, 2.439, 21.646], [3.382, 2.639, 19.137], [9.326, 5.943, 21.834], [5.57, 6.196, 18.524], [6.792, 2.455, 21.645], [8.208, 0.697, 22.126], [4.071, 9.448, 21.833], [9.158, 9.442, 19.353], [6.834, 0.699, 23.593], [2.027, 1.071, 13.957], [1.862, 9.484, 19.576], [9.645, 7.69, 23.654], [3.923, 3.735, 17.515], [9.32, 2.449, 21.839], [4.395, 7.701, 23.651], [10.712, 0.229, 19.443], [5.542, 2.449, 23.23], [9.269, 2.25, 17.516], [2.956, 0.697, 22.126], [10.805, 8.024, 19.389], [4.394, 0.696, 23.652], [2.84, 4.296, 20.028], [1.544, 9.448, 21.64], [6.835, 7.698, 23.597], [4.981, 9.691, 13.512], [7.271, 5.908, 19.315], [4.394, 4.2, 23.661], [5.543, 5.948, 23.23], [1.4, 6.174, 19.581], [6.794, 9.443, 21.638], [3.725, 7.976, 16.677], [10.776, 4.426, 16.19], [0.833, 0.52, 15.483], [1.55, 5.942, 21.647], [7.938, 0.711, 19.952], [1.585, 0.692, 23.6], [9.318, 9.444, 21.844], [0.736, 8.096, 15.01], [8.17, 9.162, 15.3], [5.438, 2.106, 19.074], [6.996, 2.279, 19.854], [9.232, 9.872, 17.475], [6.831, 6.521, 12.038], [9.799, 7.358, 11.003], [5.878, 2.322, 16.435], [3.177, 9.978, 14.561], [8.779, 4.071, 12.569], [8.797, 2.192, 13.992], [3.531, 5.284, 15.516], [5.484, 9.627, 19.395], [9.053, 5.698, 14.628]]}, "run_times": ["melt and quench of 2 cells with the learned potential PET-MAD, 64 runs (158 atoms): 2,006 to 5,754 s each on 4 vCPUs (AMD EPYC, Intel Xeon).", "r²SCAN relaxation, 123 runs (158 atoms): 98 to 1,261 s each on 16 vCPUs (AMD EPYC, Intel Xeon).", "HSE06 single point, 4 runs (158 atoms): 378 to 661 s each on 16 vCPUs (AMD EPYC, Intel Xeon)."]}